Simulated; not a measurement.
{"formula": "GeV4S8", "space_group": "I-4m2", "property": "effective masses", "method": {"name": "r²SCAN without spin–orbit coupling or phonons, as the bare bands' conductivity masses, averaged over each edge's carriers at 300 K", "program": "The DFT code and BoltzTraP2 26.3.1", "known_error": "We have no test on magnets or on bands as narrow as its holes', whose masses depend strongly on the functional, and whose real carriers often hop as small polarons."}, "notes": ["A carrier's mass is the harmonic mean over directions.", "The distance to the next band is the least at one k-point, among the states within 0.1 eV of the edge.", "The moments are held in their order, which a real crystal may have lost at 300 K. Another order, even of nearly the same energy, can halve or double a heavy mass.", "The remaining notes are on the crystal's structure and ground state.", "r²SCAN can choose the wrong magnetic order, or give one to a crystal that really has none."], "caution": "Some of these results are doubtful; see the notes after them.", "structure": {"cell": {"a": 6.895, "c": 9.88}, "sites": [["Ge", "2a", 0, 0, 0], ["V", "8i", 0.2123, 0, 0.3899], ["S", "8i", 0.2524, 0, 0.6258], ["S", "8i", 0.2677, 0, 0.1344]], "relaxed_in": "r²SCAN", "starting_structure": "a calculated one from the Materials Project"}, "values": {"electron_mass_mₑ": 0.93, "electron_masses_by_direction_mₑ": {"in the ab plane": 0.99, "along c": 0.83}, "electron_density_of_states_mass_mₑ": 0.84, "effective_density_of_conduction_states_at_300_K_per_cm3": 1.9e+19, "distance_to_the_next_conduction_band_of_its_spin_eV": 0.52, "hole_mass_mₑ": 4.1, "hole_masses_by_direction_mₑ": {"in the ab plane": 4.6, "along c": 3.4}, "hole_density_of_states_mass_mₑ": 6.2, "effective_density_of_valence_states_at_300_K_per_cm3": 3.9e+20, "distance_to_the_next_valence_band_of_its_spin_eV": 0.0}, "ground_state": {"method": "r²SCAN", "program": "dft", "energy_above_hull_meV_per_atom": 4, "magnetic_order": "antiferromagnetic"}, "notes_on_the_results": {"notes": ["The gap of these bands, 0.14 eV, is well under HSE06's, 1.04, but HSE06 can overstate the gaps of such compounds, so either may be the nearer.", "The real crystal may be a metal, without these band edges.", "The magnetic cell is twice as large as the crystal's primitive cell. That folds the bands, so the next band can be the same one, brought from another wavevector.", "The remaining notes are on the crystal's structure and ground state.", "The crystal's structure is within 0.1 Å of space group F-43m.", "The crystal's relaxation began in space group Imm2 with 13 atoms in the primitive cell, and didn't keep that symmetry, though it ended within 0.03 Å of some that it had lacked.", "The starting and relaxed structures are both distorted forms of one more symmetric crystal, but about different axes of it. The given structure, and any values by direction, are those of one domain of that distortion. A mixture of domains, or warmth, could average the distortion out.", "Calculated moments can open a gap as narrow as this crystal's in one that is really a metal, as r²SCAN's do in TaSe₂, though a real gap may also be wider."]}, "run_times": {"this_property": ["r²SCAN single point with band energies, 5 runs (26 atoms, 96 k-points, spin-polarised): from 26 s (bands at 34 k-points) to 4.6 min (bands at 320 k-points) on 16 vCPUs, summing to 12 min.", "BoltzTraP2, band interpolation and Boltzmann transport (26 atoms, 22 bands, 505 irreducible k-points): 7 s on 4 vCPUs (AMD EPYC).", "Together these used 3.1 vCPU-hours."]}}